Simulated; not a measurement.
{"formula": "Ba2SrAlO", "space_group": "P4/mmm", "property": "plasma frequency and Fermi velocity", "method": {"name": "r²SCAN+rVV10", "program": "The DFT code and BoltzTraP2 26.3.1", "known_error": "In our tests on 28 metals, its plasma frequencies missed the measured ones by 13% in the median and were mostly too high, most of all in the magnets Fe and FeSn, at 1.7 and 2.6 times the measured."}, "notes": ["BoltzTraP2 interpolated the bands from 84 irreducible k-points. The sums over the Fermi surface are at 300 K, without spin–orbit coupling. The plasma frequency is Drude's, unscreened. All electrons are taken to have one mean free path λ, which isn't calculated. Correlations that make electrons heavier are left out.", "These are the figures of the magnetic order that is given, and can change much with that order.", "The remaining notes are on the crystal's structure and ground state.", "r²SCAN+rVV10 can give a metal moments that are too large, or that the real one lacks, and can choose the wrong order."], "structure": {"cell": {"a": 5.519, "c": 5.034}, "sites": [["Ba", "2e", 0, 0.5, 0.5], ["Sr", "1a", 0, 0, 0], ["Al", "1c", 0.5, 0.5, 0], ["O", "1b", 0, 0, 0.5]], "relaxed_in": "r²SCAN+rVV10", "starting_structure": "a calculated one from the Alexandria database"}, "values": {"plasma_frequency_eV": 1.9, "rms_fermi_velocity_1e5_m_per_s": 3.44, "resistivity_times_mean_free_path_1e-16_ohm_m2": 48.7, "lowest_plasma_frequency_eV": 1.81, "highest_plasma_frequency_eV": 2.07, "resistivity_times_mean_free_path_along_best_axis_1e-16_ohm_m2": 41.5, "resistivity_times_mean_free_path_along_worst_axis_1e-16_ohm_m2": 53.4}, "ground_state": {"method": "r²SCAN+rVV10", "program": "dft", "energy_above_hull_meV_per_atom": 65, "magnetic_order": "antiferromagnetic"}, "notes_on_the_results": {"notes": ["The plasma frequency is 1.81 eV in the ab plane and 2.07 along c, with a root mean square of 1.90. On their own k-mesh, these sums have 0.36 states per eV and atom at the Fermi level.", "The resistivity times λ is 53.4 × 10⁻¹⁶ Ω m² in the ab plane and 41.5 along c, with a harmonic mean of 48.7."]}, "run_times": {"this_property": ["r²SCAN+rVV10 single point with band energies, 3 runs (10 atoms, 294 k-points, spin-polarised): from 15 s (bands at 84 k-points) to 43 s (bands at 320 k-points) on 16 vCPUs (Intel Xeon), summing to 81 s.", "BoltzTraP2, band interpolation and Boltzmann transport, 2 runs (10 atoms): 4 s (12 bands, 40 irreducible k-points) and 5 s (14 bands, 84 irreducible k-points) on 4 vCPUs (AMD EPYC).", "Together these used 22 vCPU-minutes."]}}